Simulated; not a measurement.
{"material": "rutile TiO₂ with 2 La for Ti and 1 O vacancy in 24 formula units, in the lowest arrangement found, stress-free", "wanted": "its permittivity, soft modes and gap, as a capacitor's dielectric", "series": ["rutile TiO₂ with 2 M for Ti and 1 O vacancy in 24 formula units, in the lowest arrangement found, stress-free: M changes", "rutile TiO₂ with n times 2 La for Ti and 1 O vacancy, in the lowest arrangement found, stress-free: the share changes"], "method": "Plane-wave PAW DFT in VASP 6.6.1 (a patched build, r10), at 0 K and without spin, in a neutral periodic cell, Ti₂₂La₂O₄₇. It has a cutoff of 600 eV, mostly the GW potentials, a correction for Pulay stress, and 4 k-points, moved a quarter of a step off Γ. The learned potential PET-MAD relaxed all 100 distinct arrangements of the added and missing atoms. It then searched for distortions from 222 shaken starts, and PBEsol relaxed its lowest 6 minima and went on from the lowest. The arrangements had two searches, of which the second and longer favoured symmetric ones, and replaced the first only if PBEsol put it 3 meV per formula unit lower. Each functional relaxed the atoms and the lattice itself, and went on downhill wherever a vibration at Γ was unstable, alone or with a strain, whose stiffness was taken from the learned potential. So only distortions with this cell's period were tried. PBEsol then relaxed the cell again from each minimum of a later search that had been lower, though by under 3 meV per formula unit. Its lowest may have another arrangement of the atoms, and the other functionals went on from that one. Force constants are by central differences: along all 210 directions in PBEsol, and along the soft and polar ones (33 in r²SCAN+rVV10 and 41 in the LDA) in the others, with PBEsol's between the rest. Optical permittivities and Born charges are by perturbation theory, which VASP doesn't have for meta-GGAs. So each permittivity that is labelled r²SCAN+rVV10 has that functional's structure and forces, but PBEsol's optical part and Born charges on that structure. For fields of 1 MV/cm, the atoms are relaxed at fixed strain under the field's forces on their zero-field Born charges, with the symmetry that the field leaves. Gaps are on a finer mesh through Γ. A hybrid's is for the r²SCAN+rVV10 structure, as PBEsol's gap there plus the hybrid's change from it on a coarse mesh. The dielectric-dependent hybrid is PBE0 with its share of exact exchange set to 1 over PBEsol's mean optical permittivity there.", "definitions": "Permittivities are relative and at fixed strain, for one domain with classical ions at 0 K, and have no part from moving walls, hopping defects or carriers. a, b and c are the conventional axes of the ideal rutile structure, as this cell deforms them. Where it shears them, values along a, b and c are along the three perpendicular directions that lie nearest to them. A mean is a third of the trace. A numerical range is for every force constant being 0.1 eV/Å² stiffer or softer, and a permittivity is given as over a value where a direction that carries a dipole is too flat to resolve. The permittivity between two fields is the change in electric displacement over the change in field, each applied to the relaxed cell. An axis's soft mode is the lowest transverse vibration that gives at least a tenth of the ions' permittivity along it, or else the one that gives most. Where several give about a tenth, a slight change in the forces can change which that is. A negative frequency is an imaginary one. A polar distortion is one that allows a polarisation which the ions on their ideal sites wouldn't, and may be only a dopant's off-centring. Shifts are from the nearest ideal sites, less the anions' mean shift. Their polarisation has no part from the electrons, and includes that of the atoms that move around a dopant or vacancy, which isn't ferroelectricity. Space groups hold within 0.012 Å, and coordinations are Hoppe's effective ones. A cell's framework is the bonds of the cations on Ti's sites, up to 1.3 times each one's mean length. The cell counts as its phase while it keeps most of the ideal framework's bonds, gains few others, and keeps roughly its shape, so it may be tilted, distorted, or rebuilt around a dopant.", "known_errors": ["Against measurements, where the first method is judged by marks that were set beforehand. In these checks alone, a cell with any polar distortion counts as having a 1/ε of 0, since none of the measured crystals is ferroelectric.", "1/ε of rutile, anatase, SnO₂ and GeO₂ at room temperature, in r²SCAN+rVV10, PBEsol and the LDA: 7 values are off by a mean 27%, 31% and 21%, or with signs −23%, −31% and −19% (mark 20%). That misses.", "1/ε of rutile, titanates and BaZrO₃ under 50 K, in r²SCAN+rVV10, PBEsol and the LDA: 6 values are off by a mean 32%, 49% and 31%, or with signs −27%, −49% and −2.7% (mark 20%). That misses.", "1/ε between undoped oxides or their axes, in r²SCAN+rVV10, PBEsol and the LDA: 20 changes are off by 23%, 24% and 26% of their mean size (mark 50%); the sign is right in 20, 20 and 20 of 20 (mark 80%). That passes. Scored again afterwards, with each polar cell's own permittivity: 20 changes are off by 24%, 26% and 26% of their mean size; the sign is right in 20, 19 and 20 of 20.", "1/ε with doping or alloying, in rutile, perovskites and MgO, where Al in rutile has only a sign, in r²SCAN+rVV10, PBEsol and the LDA: 7 changes are off by 132%, 122% and 136% of their mean size (mark 50%); the sign is right in 8, 5 and 7 of 10 (mark 80%). That misses. Scored again afterwards, with each polar cell's own permittivity: 7 changes are off by 62%, 72% and 63% of their mean size; the sign is right in 8, 6 and 7 of 10.", "SrTiO₃'s permittivity between ±1 MV/cm at room temperature, from a fit that is probably extrapolated, and which of two directions in rutile a field lowers more, in r²SCAN+rVV10, PBEsol and the LDA: 1 value is off by 39%, 54% and 17%, or with signs 39%, 54% and 17% (mark 30%); the sign is right in 1, 1 and 1 of 1 (mark 100%). That misses.", "Undoped oxides' soft modes at room temperature, in r²SCAN+rVV10, PBEsol and the LDA: 11 values are off by a mean 17%, 27% and 15%, or with signs −14%, −27% and −9% (mark 15%). That misses.", "Undoped oxides' lattice constants at room temperature, in r²SCAN+rVV10, PBEsol and the LDA: 12 values are off by a mean 0.2%, 0.3% and 1.2%, or with signs −0.2%, −0.3% and −1.2% (mark 0.5%). That passes.", "Undoped oxides' optical permittivity, which for the first method is PBEsol's on its structure, in r²SCAN+rVV10, PBEsol and the LDA: 7 values are off by a mean 15%, 16% and 15%, or with signs 15%, 16% and 15% (mark 10%). That misses.", "Undoped oxides' gaps, mostly optical ones, in HSE06, the dielectric-dependent hybrid, r²SCAN+rVV10, PBEsol and the LDA: 18 values are off by a mean 8%, 6%, 29%, 42% and 40%, or with signs −2.6%, 3.0%, −29%, −42% and −40% (mark 10%); 11 changes are off by 38%, 20%, 38%, 48% and 43% of their mean size (mark 50%); the sign is right in 10, 11, 10, 9 and 10 of 11 (mark 80%). That passes.", "Undoped rutile TiO₂ is much too soft here. Its permittivity in r²SCAN+rVV10 is about 270 along a and 440 along c, against a measured 90 and 167 at room temperature, and 115 and 251 at 4 K (Samara and Peercy). So it probably turns polar too readily with strain or dopants. In PBEsol even the stress-free crystal distorts, by its vibration at (½, ½, ¼), which the real one doesn't.", "A ferroelectric cell's permittivity is that of one frozen domain. So a dopant or strain that makes it more polar can lower it here, and yet raise it at room temperature, by bringing the Curie point nearer. No such permittivity has a check against measurements.", "A finer k-mesh moved a soft mode's force constant by up to 0.1 eV/Å² in rutile, anatase and SrTiO₃, which is about 3% of a permittivity of 100, and 30% of one of 1,000. Equivalent axes can differ by as much. Four cases were repeated whole on finer meshes, which moved their gaps by under 1%.", "In the first 63 repeats in Quantum ESPRESSO, with other potentials, PBEsol's 1/ε differed by a median 3%. Soft crystals differed more: KTaO₃'s permittivity was about 330 here and 2,500 there, and BaO's 109 and 75.", "A doped cell is one arrangement, and not an average over them. So the arrangement, and the cell's shape, can decide the sign of a change, and of a trend with the share.", "The learned potential slightly favours polar forms. Of the first 135 cells that were searched again from another seed, two ended lower, by 1 and 4 meV per formula unit. "], "doubts": ["Some of these results are doubtful; see the notes after them."], "static_permittivity_along_a_b_c": {"r²SCAN+rVV10": [48.6, 50.3, 146], "PBEsol": [50.0, 51.4, 133]}, "mean_static_permittivity": {"PBEsol": 78.1}, "optical_permittivity_along_a_b_c": {"PBEsol": [6.17, 6.01, 7.12]}, "along c (the most polarisable axis in PBEsol)": {"static_permittivity's_numerical_range": {"r²SCAN+rVV10": [134, 162], "PBEsol": [122, 148]}, "permittivity_between_fields_of_±1_MV_per_cm": {"r²SCAN+rVV10": 191, "PBEsol": 213}, "polarisation_gained_in_each_field_uC_per_cm2": {"r²SCAN+rVV10": [11.58, 22.09], "PBEsol": [10.73, 26.85]}, "energy_stored_in_each_field_J_per_cm3": {"r²SCAN+rVV10": [5.89, 8.98], "PBEsol": [5.44, 9.4]}}, "its_share_of_the_ions'_permittivity": {"r²SCAN+rVV10": [0.1, 0.12, 0.16], "PBEsol": [0.07, 0.09, 0.16]}, "the_cell's_lowest_and_highest_optical_vibration_per_cm": {"PBEsol": [54, 839]}, "gap_eV": {"PBEsol": 2.25}, "dielectric-dependent_hybrid's_share_of_exact_exchange": 0.153, "space_group": {"r²SCAN+rVV10": "P1, whose arrangement is itself polar", "PBEsol": "P1, whose arrangement is itself polar", "LDA": "P1, whose arrangement is itself polar"}, "a_b_c_A": {"r²SCAN+rVV10": [4.761, 4.701, 3.02], "PBEsol": [4.775, 4.725, 3.006]}, "angles_deg": {"r²SCAN+rVV10": [90.4, 89.3, 95.0], "PBEsol": [90.4, 89.3, 95.4]}, "volume_per_formula_unit_A3": {"r²SCAN+rVV10": 33.66, "PBEsol": 33.75}, "mean_polar_shift_of_Ti_along_a_b_c_A": {"r²SCAN+rVV10": [-0.013, 0.016, 0.011], "PBEsol": [-0.015, 0.018, 0.018]}, "polarisation_of_the_ions'_shifts_by_formal_charges_uC_per_cm2": {"PBEsol": 4.3}, "what_explains_them_in_r²SCAN+rVV10": {"by_element": {"Ti": {"mean_bond_A": 1.933, "shortest_bond_A": 1.76, "coordination": 5.4, "largest_shift_A": 0.67, "mean_PBEsol_born_charge_along_a_b_c_e": [5.58, 5.46, 6.71]}, "La": {"mean_bond_A": 2.372, "shortest_bond_A": 2.282, "coordination": 6.1, "largest_shift_A": 0.49, "mean_PBEsol_born_charge_along_a_b_c_e": [4.81, 3.98, 4.89]}, "O": {"largest_shift_A": 0.65, "mean_PBEsol_born_charge_along_a_b_c_e": [-2.82, -2.73, -3.35]}}, "framework's_bonds": {"ideal": 141, "lost": 3, "new": 2}, "cations_on_the_sites_beside_each_anion_vacancy": ["Ti Ti Ti"], "valence_edge": {"over_the_mean_potential_at_the_oxygen_cores_eV": 122.57, "elements'_shares": {"O": 0.98}}, "conduction_edge": {"over_the_mean_potential_at_the_oxygen_cores_eV": 125.16, "elements'_shares": {"Ti": 0.93, "O": 0.07}}}, "changes": {"from": "rutile TiO₂, stress-free", "1000 over the mean static permittivity": {"r²SCAN+rVV10": 9.1, "PBEsol": 10.7, "methods_agree_on_the_sign": "yes"}, "the permittivity between fields of ±1 MV/cm along the most polarisable axis": {"r²SCAN+rVV10": -113.0, "PBEsol": -202.0, "methods_agree_on_the_sign": "yes"}, "the gap, in eV": {"r²SCAN+rVV10": 0.38, "PBEsol": 0.38, "HSE06": 0.39, "dielectric-dependent hybrid": 0.62, "methods_agree_on_the_sign": "yes"}}, "notes_on_the_results": {"doubts": ["The rutile cell is partly rebuilt, since its framework has 2 bonds that the ideal phase lacks.", "In r²SCAN+rVV10 and PBEsol a field of 1 MV/cm seems to switch the cell to another polarisation or form, which may even lie slightly lower, so the permittivity between the fields includes that jump, and may not be reversible.", "In r²SCAN+rVV10, PBEsol and the LDA the cell is polar, so its permittivity may be a frozen ferroelectric's, and far from that at room temperature."]}, "run_times": ["a search with the learned potential PET-MAD, 2 runs (71 atoms): 635 to 720 s each on 16 vCPUs (Intel Xeon).", "a search with the learned potential PET-MAD, 2 runs (71 atoms): 1,142 to 1,278 s each on 32 vCPUs (AMD EPYC).", "PBEsol relaxation in VASP, 38 runs (71 atoms): 724 to 1,930 s each on 32 vCPUs (AMD EPYC, Intel Xeon).", "PBEsol forces on displaced atoms in VASP, 98 runs (71 atoms): 1,978 to 5,089 s each on 32 vCPUs (AMD EPYC, Intel Xeon).", "r²SCAN+rVV10 relaxation in VASP, 5 runs (71 atoms): 2,017 to 4,981 s each on 32 vCPUs (AMD EPYC, Intel Xeon).", "PBEsol permittivity and Born charges by perturbation theory in VASP, 5 runs (71 atoms): 6,137 to 17,091 s each on 32 vCPUs (AMD EPYC, Intel Xeon).", "r²SCAN+rVV10 forces on displaced atoms in VASP, 46 runs (71 atoms): 1,232 to 4,161 s each on 32 vCPUs (AMD EPYC, Intel Xeon).", "r²SCAN+rVV10 relaxation under constant forces in VASP, 15 runs (71 atoms): 1,864 to 4,922 s each on 32 vCPUs (AMD EPYC, Intel Xeon).", "PBEsol relaxation under constant forces in VASP, 14 runs (71 atoms): 565 to 1,674 s each on 32 vCPUs (AMD EPYC, Intel Xeon).", "LDA relaxation in VASP, 4 runs (71 atoms): 1,011 to 1,415 s each on 32 vCPUs (AMD EPYC, Intel Xeon).", "LDA forces on displaced atoms in VASP, 28 runs (71 atoms): 845 to 5,143 s each on 32 vCPUs (AMD EPYC, Intel Xeon).", "LDA permittivity and Born charges by perturbation theory in VASP, 2 runs (71 atoms): 8,378 to 9,096 s each on 32 vCPUs (AMD EPYC, Intel Xeon).", "LDA relaxation under constant forces in VASP, 10 runs (71 atoms): 869 to 1,443 s each on 32 vCPUs (AMD EPYC, Intel Xeon).", "r²SCAN+rVV10 levels on a fine mesh in VASP (71 atoms): 7,167 s on 32 vCPUs (Intel Xeon).", "PBEsol levels on a fine mesh in VASP, 3 runs (71 atoms): 1,160 to 4,227 s each on 32 vCPUs (AMD EPYC, Intel Xeon).", "LDA levels on a fine mesh in VASP (71 atoms): 5,684 s on 32 vCPUs (Intel Xeon).", "HSE06 single point in VASP, 2 runs (71 atoms): 5,229 to 6,540 s each on 32 vCPUs (AMD EPYC).", "dielectric-dependent hybrid single point in VASP (71 atoms): 3,694 s on 32 vCPUs (AMD EPYC)."]}